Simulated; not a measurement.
{"material": "amorphous Ge₀.₆Al₀.₄O₁.₁N₀.₄₇ on 4H-SiC", "family": "amorphous insulators on GaN and silicon carbide", "design": {"channel": "4H-SiC", "host": "Ge", "guest": "Al", "share": 0.4, "nitrogen": 0.3}, "what": "one periodic stack of amorphous Ge₀.₆Al₀.₄O₁.₁N₀.₄₇ and 4H-SiC(0001), with two interfaces", "formula": "Al18C120Ge27H24N24O57Si120", "method": "Quenched from the melt with the learned potential PET-MAD, and partly relaxed in r²SCAN with the channel's inner planes held. The barriers use this stack's line-up, HSE06 edges for the channel, and dielectric-dependent PBE0 edges for the vibrating glass. The channel is two mirrored halves, whose backs are capped with hydrogen and face each other across a gap.", "check_against_measurements": {"summary": "Barriers for holes were compared with 18 photoemission values from three groups, mostly of simple oxides on GaN. A change of insulator within one group's values was 0.63 eV off, against 1.03 eV for predicting no change, but among the metal oxides alone it was hardly better than predicting no change. Barriers for electrons failed the same check (1.6 eV off, no better than no change), and oxynitrides, the interface's own dipole and the other properties are unchecked.", "properties": {"barrier for holes": {"bar": "missed, with an error in a change of 0.63 eV, where 0.5 was allowed and predicting no change gives 1.03", "least_change_taken_as_resolved": "0.65 eV"}}, "failed": {"barrier for electrons": "an error in a change of 1.63 eV, against a bar of 0.50 and 1.60 for predicting no change"}}, "known_limit": "Against 12 measured cases on GaN and SiC, ten of this method's conduction edges were within about 0.8 eV, as often high as low. MgO's was about 3 eV too low, and that of an oxide of Al and Ti 1.5 eV too high. So a change in the barrier for electrons between insulators was no better than predicting none.", "caveats": ["By our own rule, a cell is partly crystallised if its cations' strongest Bragg peak is over half a perfect crystal's. Glassy ones have 0.15 to 0.4 of it, and some lie between.", "The hybrid's gaps of these glasses can miss those of real films by about 2 eV either way. Silica's is 9.9 eV against a measured 8.9 (Afanas'ev and Stesmans, 2000), and MgO's barriers on GaN are 2.3 eV for holes and 0.1 for electrons, against a measured 1.2 and 2.8 (Supardan and colleagues, 2019)."], "quench_ps": 13.8, "partly_crystallised": false, "strongest_bragg_peak_of_the_cations": 0.241, "barriers_ev": {"electrons": -0.564, "holes": 2.551}, "r2scan_gap_at_one_k_point_ev": 2.035, "largest_force_left_ev_angstrom": 0.116, "structure_from_learned_potential": {"lattice_angstrom": [[9.228, 5.328, 0.0], [-9.228, 5.328, 0.0], [0.0, 0.0, 45.014]], "sites_fractional": [["Si", 0.001, 0.5005, 0.6108], ["Si", 0.167, 0.8428, 0.6111], ["Si", 0.9999, 0.004, 0.609], ["Si", 0.1685, 0.3383, 0.6074], ["Si", 0.3378, 0.6784, 0.6105], ["Si", 0.3378, 0.1752, 0.6095], ["Si", 0.4991, 0.5038, 0.6081], ["Si", 0.6685, 0.8393, 0.6065], ["Si", 0.5026, 0.0073, 0.6079], ["Si", 0.6667, 0.3374, 0.6087], ["Si", 0.8309, 0.669, 0.6096], ["Si", 0.8351, 0.1707, 0.6074], ["C", 0.1674, 0.6726, 0.5974], ["C", 0.334, 0.0055, 0.595], ["C", 0.1671, 0.1691, 0.5953], ["C", 0.335, 0.5084, 0.5954], ["C", 0.5015, 0.839, 0.5941], ["C", 0.5013, 0.3398, 0.594], ["C", 0.6655, 0.6695, 0.5946], ["C", 0.836, 0.0043, 0.5939], ["C", 0.6691, 0.1715, 0.5944], ["C", 0.8367, 0.5042, 0.5959], ["C", 0.9996, 0.8372, 0.596], ["C", 0.0012, 0.3375, 0.5941], ["Si", 0.1667, 0.6678, 0.5541], ["Si", 0.3331, 0.0008, 0.5533], ["Si", 0.1666, 0.1665, 0.5531], ["Si", 0.3338, 0.502, 0.553], ["Si", 0.4996, 0.8339, 0.5526], ["Si", 0.5001, 0.3344, 0.5527], ["Si", 0.6662, 0.6664, 0.5527], ["Si", 0.8342, 0.0008, 0.5523], ["Si", 0.6669, 0.1675, 0.5527], ["Si", 0.8343, 0.5008, 0.5535], ["Si", 0.0004, 0.834, 0.5534], ["Si", 0.9999, 0.3343, 0.5526], ["C", 0.1667, 0.5, 0.539], ["C", 0.3333, 0.8333, 0.539], ["C", 0.1667, 1.0, 0.539], ["C", 0.3333, 0.3333, 0.539], ["C", 0.5, 0.6667, 0.539], ["C", 0.5, 0.1667, 0.539], ["C", 0.6667, 0.5, 0.539], ["C", 0.8333, 0.8333, 0.539], ["C", 0.6667, 1.0, 0.539], ["C", 0.8333, 0.3333, 0.539], ["C", 0.0, 0.6667, 0.539], ["C", 0.0, 0.1667, 0.539], ["Si", 0.1667, 0.5, 0.4969], ["Si", 0.3333, 0.8333, 0.4969], ["Si", 0.1667, 1.0, 0.4969], ["Si", 0.3333, 0.3333, 0.4969], ["Si", 0.5, 0.6667, 0.4969], ["Si", 0.5, 0.1667, 0.4969], ["Si", 0.6667, 0.5, 0.4969], ["Si", 0.8333, 0.8333, 0.4969], ["Si", 0.6667, 1.0, 0.4969], ["Si", 0.8333, 0.3333, 0.4969], ["Si", 0.0, 0.6667, 0.4969], ["Si", 0.0, 0.1667, 0.4969], ["C", 0.1667, 0.6667, 0.4829], ["C", 0.3333, 0.0, 0.4829], ["C", 0.1667, 0.1667, 0.4829], ["C", 0.3333, 0.5, 0.4829], ["C", 0.5, 0.8333, 0.4829], ["C", 0.5, 0.3333, 0.4829], ["C", 0.6667, 0.6667, 0.4829], ["C", 0.8333, 0.0, 0.4829], ["C", 0.6667, 0.1667, 0.4829], ["C", 0.8333, 0.5, 0.4829], ["C", 0.0, 0.8333, 0.4829], ["C", 0.0, 0.3333, 0.4829], ["Si", 0.1667, 0.6667, 0.441], ["Si", 0.3333, 0.0, 0.441], ["Si", 0.1667, 0.1667, 0.441], ["Si", 0.3333, 0.5, 0.441], ["Si", 0.5, 0.8333, 0.441], ["Si", 0.5, 0.3333, 0.441], ["Si", 0.6667, 0.6667, 0.441], ["Si", 0.8333, 0.0, 0.441], ["Si", 0.6667, 0.1667, 0.441], ["Si", 0.8333, 0.5, 0.441], ["Si", 0.0, 0.8333, 0.441], ["Si", 0.0, 0.3333, 0.441], ["C", 1.0, 0.5, 0.4271], ["C", 0.1667, 0.8333, 0.4271], ["C", 0.0, 0.0, 0.4271], ["C", 0.1667, 0.3333, 0.4271], ["C", 0.3333, 0.6667, 0.4271], ["C", 0.3333, 0.1667, 0.4271], ["C", 0.5, 0.5, 0.4271], ["C", 0.6667, 0.8333, 0.4271], ["C", 0.5, 1.0, 0.4271], ["C", 0.6667, 0.3333, 0.4271], ["C", 0.8333, 0.6667, 0.4271], ["C", 0.8333, 0.1667, 0.4271], ["Si", 1.0, 0.5, 0.3851], ["Si", 0.1667, 0.8333, 0.3851], ["Si", 0.0, 0.0, 0.3851], ["Si", 0.1667, 0.3333, 0.3851], ["Si", 0.3333, 0.6667, 0.3851], ["Si", 0.3333, 0.1667, 0.3851], ["Si", 0.5, 0.5, 0.3851], ["Si", 0.6667, 0.8333, 0.3851], ["Si", 0.5, 1.0, 0.3851], ["Si", 0.6667, 0.3333, 0.3851], ["Si", 0.8333, 0.6667, 0.3851], ["Si", 0.8333, 0.1667, 0.3851], ["C", 0.1667, 0.6667, 0.371], ["C", 0.3333, 0.0, 0.371], ["C", 0.1667, 0.1667, 0.371], ["C", 0.3333, 0.5, 0.371], ["C", 0.5, 0.8333, 0.371], ["C", 0.5, 0.3333, 0.371], ["C", 0.6667, 0.6667, 0.371], ["C", 0.8333, 0.0, 0.371], ["C", 0.6667, 0.1667, 0.371], ["C", 0.8333, 0.5, 0.371], ["C", 0.0, 0.8333, 0.371], ["C", 0.0, 0.3333, 0.371], ["H", 0.1667, 0.6667, 0.3473], ["H", 0.3333, 0.0, 0.3473], ["H", 0.1667, 0.1667, 0.3473], ["H", 0.3333, 0.5, 0.3473], ["H", 0.5, 0.8333, 0.3473], ["H", 0.5, 0.3333, 0.3473], ["H", 0.6667, 0.6667, 0.3473], ["H", 0.8333, 0.0, 0.3473], ["H", 0.6667, 0.1667, 0.3473], ["H", 0.8333, 0.5, 0.3473], ["H", 0.0, 0.8333, 0.3473], ["H", 0.0, 0.3333, 0.3473], ["Si", 0.0018, 0.5041, 0.9987], ["Si", 0.1617, 0.8291, 0.9972], ["Si", 0.0051, 0.0057, 0.001], ["Si", 0.1663, 0.3373, 0.0016], ["Si", 0.3313, 0.6728, 0.998], ["Si", 0.333, 0.1671, 0.0014], ["Si", 0.4949, 0.5049, 0.9987], ["Si", 0.673, 0.8413, 0.9999], ["Si", 0.5029, 0.0073, 0.9999], ["Si", 0.6683, 0.3369, 0.9992], ["Si", 0.8295, 0.6671, 0.9983], ["Si", 0.8338, 0.1713, 0.001], ["C", 0.166, 0.6687, 0.0141], ["C", 0.3313, 0.9982, 0.0132], ["C", 0.1686, 0.1705, 0.0155], ["C", 0.3321, 0.506, 0.0138], ["C", 0.5024, 0.8377, 0.0127], ["C", 0.5012, 0.3385, 0.0128], ["C", 0.6647, 0.6693, 0.0131], ["C", 0.8369, 0.0053, 0.0145], ["C", 0.6668, 0.1711, 0.0147], ["C", 0.8333, 0.503, 0.013], ["C", 0.998, 0.8336, 0.0128], ["C", 0.9993, 0.3367, 0.0142], ["Si", 0.1666, 0.6671, 0.0554], ["Si", 0.3324, 0.9986, 0.0554], ["Si", 0.1668, 0.167, 0.0565], ["Si", 0.3333, 0.5017, 0.0556], ["Si", 0.5, 0.8337, 0.0552], ["Si", 0.5006, 0.3347, 0.0554], ["Si", 0.6663, 0.667, 0.0554], ["Si", 0.8339, 0.0008, 0.0561], ["Si", 0.6664, 0.1674, 0.0561], ["Si", 0.8336, 0.5008, 0.0552], ["Si", 0.9997, 0.8327, 0.0552], ["Si", 1.0, 0.3343, 0.0559], ["C", 0.1667, 0.5, 0.0698], ["C", 0.3333, 0.8333, 0.0698], ["C", 0.1667, 1.0, 0.0698], ["C", 0.3333, 0.3333, 0.0698], ["C", 0.5, 0.6667, 0.0698], ["C", 0.5, 0.1667, 0.0698], ["C", 0.6667, 0.5, 0.0698], ["C", 0.8333, 0.8333, 0.0698], ["C", 0.6667, 1.0, 0.0698], ["C", 0.8333, 0.3333, 0.0698], ["C", 0.0, 0.6667, 0.0698], ["C", 0.0, 0.1667, 0.0698], ["Si", 0.1667, 0.5, 0.1119], ["Si", 0.3333, 0.8333, 0.1119], ["Si", 0.1667, 1.0, 0.1119], ["Si", 0.3333, 0.3333, 0.1119], ["Si", 0.5, 0.6667, 0.1119], ["Si", 0.5, 0.1667, 0.1119], ["Si", 0.6667, 0.5, 0.1119], ["Si", 0.8333, 0.8333, 0.1119], ["Si", 0.6667, 1.0, 0.1119], ["Si", 0.8333, 0.3333, 0.1119], ["Si", 0.0, 0.6667, 0.1119], ["Si", 0.0, 0.1667, 0.1119], ["C", 0.1667, 0.6667, 0.1259], ["C", 0.3333, 0.0, 0.1259], ["C", 0.1667, 0.1667, 0.1259], ["C", 0.3333, 0.5, 0.1259], ["C", 0.5, 0.8333, 0.1259], ["C", 0.5, 0.3333, 0.1259], ["C", 0.6667, 0.6667, 0.1259], ["C", 0.8333, 0.0, 0.1259], ["C", 0.6667, 0.1667, 0.1259], ["C", 0.8333, 0.5, 0.1259], ["C", 0.0, 0.8333, 0.1259], ["C", 0.0, 0.3333, 0.1259], ["Si", 0.1667, 0.6667, 0.1678], ["Si", 0.3333, 0.0, 0.1678], ["Si", 0.1667, 0.1667, 0.1678], ["Si", 0.3333, 0.5, 0.1678], ["Si", 0.5, 0.8333, 0.1678], ["Si", 0.5, 0.3333, 0.1678], ["Si", 0.6667, 0.6667, 0.1678], ["Si", 0.8333, 0.0, 0.1678], ["Si", 0.6667, 0.1667, 0.1678], ["Si", 0.8333, 0.5, 0.1678], ["Si", 0.0, 0.8333, 0.1678], ["Si", 0.0, 0.3333, 0.1678], ["C", 1.0, 0.5, 0.1817], ["C", 0.1667, 0.8333, 0.1817], ["C", 0.0, 0.0, 0.1817], ["C", 0.1667, 0.3333, 0.1817], ["C", 0.3333, 0.6667, 0.1817], ["C", 0.3333, 0.1667, 0.1817], ["C", 0.5, 0.5, 0.1817], ["C", 0.6667, 0.8333, 0.1817], ["C", 0.5, 1.0, 0.1817], ["C", 0.6667, 0.3333, 0.1817], ["C", 0.8333, 0.6667, 0.1817], ["C", 0.8333, 0.1667, 0.1817], ["Si", 1.0, 0.5, 0.2237], ["Si", 0.1667, 0.8333, 0.2237], ["Si", 0.0, 0.0, 0.2237], ["Si", 0.1667, 0.3333, 0.2237], ["Si", 0.3333, 0.6667, 0.2237], ["Si", 0.3333, 0.1667, 0.2237], ["Si", 0.5, 0.5, 0.2237], ["Si", 0.6667, 0.8333, 0.2237], ["Si", 0.5, 1.0, 0.2237], ["Si", 0.6667, 0.3333, 0.2237], ["Si", 0.8333, 0.6667, 0.2237], ["Si", 0.8333, 0.1667, 0.2237], ["C", 0.1667, 0.6667, 0.2377], ["C", 0.3333, 0.0, 0.2377], ["C", 0.1667, 0.1667, 0.2377], ["C", 0.3333, 0.5, 0.2377], ["C", 0.5, 0.8333, 0.2377], ["C", 0.5, 0.3333, 0.2377], ["C", 0.6667, 0.6667, 0.2377], ["C", 0.8333, 0.0, 0.2377], ["C", 0.6667, 0.1667, 0.2377], ["C", 0.8333, 0.5, 0.2377], ["C", 0.0, 0.8333, 0.2377], ["C", 0.0, 0.3333, 0.2377], ["H", 0.1667, 0.6667, 0.2615], ["H", 0.3333, 0.0, 0.2615], ["H", 0.1667, 0.1667, 0.2615], ["H", 0.3333, 0.5, 0.2615], ["H", 0.5, 0.8333, 0.2615], ["H", 0.5, 0.3333, 0.2615], ["H", 0.6667, 0.6667, 0.2615], ["H", 0.8333, 0.0, 0.2615], ["H", 0.6667, 0.1667, 0.2615], ["H", 0.8333, 0.5, 0.2615], ["H", 0.0, 0.8333, 0.2615], ["H", 0.0, 0.3333, 0.2615], ["O", 0.1691, 0.3451, 0.6435], ["O", 0.601, 0.6903, 0.6909], ["O", 0.9602, 0.0603, 0.748], ["O", 0.5025, 0.2128, 0.7484], ["N", 0.8378, 0.0231, 0.8614], ["Al", 0.5129, 0.3322, 0.6647], ["O", 0.2173, 0.373, 0.744], ["O", 0.6795, 0.8511, 0.6429], ["O", 0.0222, 0.2602, 0.6959], ["O", 0.0688, 0.5044, 0.9025], ["O", 0.4393, 0.1281, 0.8929], ["Al", 0.1022, 0.5683, 0.8183], ["N", 0.1773, 0.8647, 0.6496], ["O", 0.2553, 0.9016, 0.8543], ["Al", 0.9311, 0.2582, 0.8217], ["O", 0.698, 0.8265, 0.812], ["Ge", 0.2302, 0.2104, 0.8828], ["Al", 0.073, 0.797, 0.8371], ["Ge", 0.6094, 0.1889, 0.8745], ["N", 0.8237, 0.8237, 0.912], ["Al", 0.0868, 0.9419, 0.6737], ["O", 0.303, 0.5017, 0.6943], ["O", 0.9107, 0.8023, 0.8502], ["O", 0.5777, 0.0605, 0.8464], ["N", 0.328, 0.2529, 0.8478], ["O", 0.0951, 0.2515, 0.8092], ["O", 0.6739, 0.3269, 0.9624], ["O", 0.0009, 0.4749, 0.6475], ["Al", 0.3793, 0.882, 0.8292], ["Ge", 0.2627, 0.5592, 0.728], ["O", 0.8992, 0.5989, 0.9074], ["O", 0.7951, 0.1042, 0.8035], ["Ge", 0.9707, 0.9039, 0.7314], ["Ge", 0.7958, 0.6309, 0.7628], ["O", 0.8184, 0.4802, 0.7469], ["O", 0.8144, 0.6608, 0.9623], ["Ge", 0.2312, 0.3955, 0.7844], ["O", 0.0045, 0.6082, 0.8492], ["O", 0.4557, 0.2504, 0.6994], ["Al", 0.7401, 0.7089, 0.828], ["O", 0.9251, 0.8113, 0.6943], ["O", 0.4894, 0.5001, 0.6464], ["O", 0.5929, 0.4863, 0.7533], ["Ge", 0.4309, 0.761, 0.8883], ["Ge", 0.7679, 0.4385, 0.8175], ["N", 0.7357, 0.2116, 0.9051], ["O", 0.9005, 0.2642, 0.7502], ["O", 0.1481, 0.5073, 0.782], ["O", 0.1496, 0.8071, 0.9614], ["Ge", 0.8532, 0.9542, 0.9411], ["Ge", 0.1568, 0.8603, 0.7787], ["Ge", 0.8741, 0.1698, 0.8872], ["Al", 0.3558, 0.0832, 0.7202], ["Al", 0.2059, 0.1623, 0.8151], ["O", 0.3155, 0.9397, 0.7545], ["Ge", 0.5198, 0.3892, 0.8458], ["N", 0.3567, 0.7055, 0.6496], ["O", 0.8236, 0.1714, 0.9645], ["O", 0.4875, 0.9187, 0.7972], ["Al", 0.6356, 0.8146, 0.723], ["O", 0.1022, 0.2753, 0.8782], ["N", 0.3661, 0.5709, 0.8994], ["Al", 0.7564, 0.6607, 0.6807], ["N", 0.3227, 0.6864, 0.9599], ["N", 0.4744, 0.7921, 0.8484], ["O", 0.3046, 0.2613, 0.7836], ["Al", 0.0959, 0.2019, 0.7231], ["N", 0.3017, 0.2921, 0.9179], ["O", 0.5013, 0.0069, 0.6441], ["N", 0.9136, 0.4129, 0.8032], ["Al", 0.1398, 0.6515, 0.9409], ["Ge", 0.684, 0.183, 0.9452], ["Ge", 0.1873, 0.4703, 0.8813], ["O", 0.0936, 0.5505, 0.7295], ["O", 0.9343, 0.115, 0.9188], ["Ge", 0.4373, 0.482, 0.9249], ["O", 0.4845, 0.5141, 0.9626], ["Ge", 0.0127, 0.3243, 0.6616], ["N", 0.1271, 0.0143, 0.8894], ["O", 0.9868, 0.9987, 0.6476], ["N", 0.0181, 0.0227, 0.9627], ["Ge", 0.3455, 0.8775, 0.6637], ["O", 0.764, 0.7676, 0.7413], ["N", 0.29, 0.8109, 0.9098], ["O", 0.6949, 0.8605, 0.9635], ["O", 0.3513, 0.1991, 0.645], ["O", 0.0103, 0.5086, 0.963], ["N", 0.8493, 0.1686, 0.6459], ["Ge", 0.4178, 0.6055, 0.8335], ["O", 0.6453, 0.9659, 0.7478], ["Ge", 0.9216, 0.9239, 0.8794], ["N", 0.9975, 0.7864, 0.7564], ["Ge", 0.8118, 0.001, 0.663], ["O", 0.6736, 0.4824, 0.692], ["Al", 0.816, 0.0899, 0.7643], ["O", 0.902, 0.3118, 0.8589], ["N", 0.5191, 0.026, 0.9611], ["Ge", 0.9635, 0.4427, 0.7591], ["Ge", 0.1825, 0.1877, 0.9491], ["O", 0.4007, 0.5386, 0.7962], ["N", 0.6905, 0.3831, 0.8586], ["O", 0.5635, 0.8762, 0.9136], ["O", 0.7712, 0.9647, 0.6996], ["Al", 0.6789, 0.9594, 0.8308], ["Al", 0.4871, 0.326, 0.7746], ["O", 0.8187, 0.6728, 0.6449], ["Ge", 0.2719, 0.9591, 0.8919], ["N", 0.1511, 0.0536, 0.7116], ["Al", 0.6085, 0.3744, 0.7238], ["N", 0.4291, 0.7261, 0.7368], ["O", 0.1353, 0.9761, 0.8082], ["Ge", 0.4554, 0.8793, 0.7596], ["O", 0.5679, 0.3321, 0.8088], ["N", 0.8035, 0.6143, 0.8035], ["O", 0.3195, 0.1631, 0.9655], ["N", 0.1859, 0.7624, 0.8076], ["N", 0.5636, 0.5736, 0.8465], ["O", 0.371, 0.9454, 0.6995], ["Al", 0.9152, 0.4897, 0.8804], ["O", 0.6513, 0.3344, 0.6438], ["Ge", 0.4323, 0.8574, 0.9418], ["Ge", 0.438, 0.6131, 0.6693], ["Ge", 0.7813, 0.6431, 0.9239], ["O", 0.606, 0.5156, 0.9114], ["O", 0.1707, 0.3323, 0.9654], ["N", 0.2213, 0.5271, 0.8428]]}, "structure_after_r2scan": {"lattice_angstrom": [[9.228, 5.328, 0.0], [-9.228, 5.328, 0.0], [0.0, 0.0, 45.014]], "sites_fractional": [["Si", 0.9992, 0.4942, 0.6111], ["Si", 0.1648, 0.8361, 0.6108], ["Si", 0.9976, 0.9981, 0.6091], ["Si", 0.1667, 0.3327, 0.6073], ["Si", 0.3356, 0.6716, 0.6099], ["Si", 0.3358, 0.1699, 0.6094], ["Si", 0.4972, 0.4982, 0.6077], ["Si", 0.6661, 0.8339, 0.6066], ["Si", 0.4995, 0.0013, 0.6081], ["Si", 0.6651, 0.3321, 0.6086], ["Si", 0.828, 0.6627, 0.6094], ["Si", 0.832, 0.1643, 0.6078], ["C", 0.1652, 0.6668, 0.5973], ["C", 0.3318, 0.0006, 0.595], ["C", 0.1652, 0.1642, 0.5954], ["C", 0.333, 0.5026, 0.5952], ["C", 0.4997, 0.8343, 0.5941], ["C", 0.5, 0.3351, 0.594], ["C", 0.6636, 0.6651, 0.5946], ["C", 0.834, 0.9993, 0.5941], ["C", 0.6667, 0.1662, 0.5947], ["C", 0.8352, 0.4992, 0.596], ["C", 0.9973, 0.8318, 0.5961], ["C", 0.999, 0.3318, 0.5943], ["Si", 0.1662, 0.6667, 0.5539], ["Si", 0.3328, 0.0001, 0.5532], ["Si", 0.1661, 0.1654, 0.5531], ["Si", 0.3335, 0.5011, 0.5529], ["Si", 0.4995, 0.8332, 0.5526], ["Si", 0.5, 0.3337, 0.5526], ["Si", 0.6659, 0.6658, 0.5527], ["Si", 0.8339, 0.0001, 0.5524], ["Si", 0.6666, 0.1665, 0.5528], ["Si", 0.8342, 0.4999, 0.5536], ["Si", 1.0, 0.8332, 0.5534], ["Si", 0.9993, 0.3332, 0.5527], ["C", 0.1667, 0.5, 0.539], ["C", 0.3333, 0.8333, 0.539], ["C", 0.1667, 1.0, 0.539], ["C", 0.3333, 0.3333, 0.539], ["C", 0.5, 0.6667, 0.539], ["C", 0.5, 0.1667, 0.539], ["C", 0.6667, 0.5, 0.539], ["C", 0.8333, 0.8333, 0.539], ["C", 0.6667, 1.0, 0.539], ["C", 0.8333, 0.3333, 0.539], ["C", 0.0, 0.6667, 0.539], ["C", 0.0, 0.1667, 0.539], ["Si", 0.1667, 0.5, 0.4969], ["Si", 0.3333, 0.8333, 0.4969], ["Si", 0.1667, 1.0, 0.4969], ["Si", 0.3333, 0.3333, 0.4969], ["Si", 0.5, 0.6667, 0.4969], ["Si", 0.5, 0.1667, 0.4969], ["Si", 0.6667, 0.5, 0.4969], ["Si", 0.8333, 0.8333, 0.4969], ["Si", 0.6667, 1.0, 0.4969], ["Si", 0.8333, 0.3333, 0.4969], ["Si", 0.0, 0.6667, 0.4969], ["Si", 0.0, 0.1667, 0.4969], ["C", 0.1667, 0.6667, 0.4829], ["C", 0.3333, 0.0, 0.4829], ["C", 0.1667, 0.1667, 0.4829], ["C", 0.3333, 0.5, 0.4829], ["C", 0.5, 0.8333, 0.4829], ["C", 0.5, 0.3333, 0.4829], ["C", 0.6667, 0.6667, 0.4829], ["C", 0.8333, 0.0, 0.4829], ["C", 0.6667, 0.1667, 0.4829], ["C", 0.8333, 0.5, 0.4829], ["C", 0.0, 0.8333, 0.4829], ["C", 0.0, 0.3333, 0.4829], ["Si", 0.1667, 0.6667, 0.441], ["Si", 0.3333, 0.0, 0.441], ["Si", 0.1667, 0.1667, 0.441], ["Si", 0.3333, 0.5, 0.441], ["Si", 0.5, 0.8333, 0.441], ["Si", 0.5, 0.3333, 0.441], ["Si", 0.6667, 0.6667, 0.441], ["Si", 0.8333, 0.0, 0.441], ["Si", 0.6667, 0.1667, 0.441], ["Si", 0.8333, 0.5, 0.441], ["Si", 0.0, 0.8333, 0.441], ["Si", 0.0, 0.3333, 0.441], ["C", 1.0, 0.5, 0.4271], ["C", 0.1667, 0.8333, 0.4271], ["C", 0.0, 0.0, 0.4271], ["C", 0.1667, 0.3333, 0.4271], ["C", 0.3333, 0.6667, 0.4271], ["C", 0.3333, 0.1667, 0.4271], ["C", 0.5, 0.5, 0.4271], ["C", 0.6667, 0.8333, 0.4271], ["C", 0.5, 1.0, 0.4271], ["C", 0.6667, 0.3333, 0.4271], ["C", 0.8333, 0.6667, 0.4271], ["C", 0.8333, 0.1667, 0.4271], ["Si", 1.0, 0.5, 0.3851], ["Si", 0.1667, 0.8333, 0.3851], ["Si", 0.0, 0.0, 0.3851], ["Si", 0.1667, 0.3333, 0.3851], ["Si", 0.3333, 0.6667, 0.3851], ["Si", 0.3333, 0.1667, 0.3851], ["Si", 0.5, 0.5, 0.3851], ["Si", 0.6667, 0.8333, 0.3851], ["Si", 0.5, 1.0, 0.3851], ["Si", 0.6667, 0.3333, 0.3851], ["Si", 0.8333, 0.6667, 0.3851], ["Si", 0.8333, 0.1667, 0.3851], ["C", 0.1667, 0.6667, 0.371], ["C", 0.3333, 0.0, 0.371], ["C", 0.1667, 0.1667, 0.371], ["C", 0.3333, 0.5, 0.371], ["C", 0.5, 0.8333, 0.371], ["C", 0.5, 0.3333, 0.371], ["C", 0.6667, 0.6667, 0.371], ["C", 0.8333, 0.0, 0.371], ["C", 0.6667, 0.1667, 0.371], ["C", 0.8333, 0.5, 0.371], ["C", 0.0, 0.8333, 0.371], ["C", 0.0, 0.3333, 0.371], ["H", 0.1667, 0.6667, 0.3473], ["H", 0.3333, 0.0, 0.3473], ["H", 0.1667, 0.1667, 0.3473], ["H", 0.3333, 0.5, 0.3473], ["H", 0.5, 0.8333, 0.3473], ["H", 0.5, 0.3333, 0.3473], ["H", 0.6667, 0.6667, 0.3473], ["H", 0.8333, 0.0, 0.3473], ["H", 0.6667, 0.1667, 0.3473], ["H", 0.8333, 0.5, 0.3473], ["H", 0.0, 0.8333, 0.3473], ["H", 0.0, 0.3333, 0.3473], ["Si", 0.003, 0.5015, 0.9991], ["Si", 0.1637, 0.8294, 0.9987], ["Si", 0.0036, 0.0004, 0.0015], ["Si", 0.1667, 0.3332, 0.0012], ["Si", 0.3338, 0.6696, 0.9994], ["Si", 0.3337, 0.1644, 0.0019], ["Si", 0.4943, 0.4996, 0.9986], ["Si", 0.6727, 0.8372, 0.0002], ["Si", 0.5035, 0.0036, 0.9999], ["Si", 0.6688, 0.333, 0.9991], ["Si", 0.8291, 0.6618, 0.9988], ["Si", 0.8352, 0.1689, 0.0009], ["C", 0.1673, 0.6669, 0.0145], ["C", 0.3333, 0.9969, 0.0136], ["C", 0.1682, 0.167, 0.0154], ["C", 0.3323, 0.5017, 0.0138], ["C", 0.5038, 0.8356, 0.013], ["C", 0.5021, 0.3354, 0.0127], ["C", 0.6644, 0.6654, 0.0128], ["C", 0.8366, 0.0024, 0.0144], ["C", 0.6676, 0.1681, 0.0144], ["C", 0.8338, 0.4992, 0.013], ["C", 0.9972, 0.8296, 0.0133], ["C", 0.0007, 0.3343, 0.0139], ["Si", 0.1666, 0.6666, 0.0558], ["Si", 0.3331, 0.9985, 0.0557], ["Si", 0.1666, 0.1665, 0.0566], ["Si", 0.3331, 0.5006, 0.0557], ["Si", 0.5005, 0.8336, 0.0555], ["Si", 0.5009, 0.3343, 0.0554], ["Si", 0.6659, 0.6661, 0.0554], ["Si", 0.8339, 0.0004, 0.0561], ["Si", 0.6666, 0.1669, 0.0561], ["Si", 0.8335, 0.4999, 0.0554], ["Si", 0.9993, 0.8319, 0.0555], ["Si", 0.0002, 0.3338, 0.0559], ["C", 0.1667, 0.5, 0.0698], ["C", 0.3333, 0.8333, 0.0698], ["C", 0.1667, 1.0, 0.0698], ["C", 0.3333, 0.3333, 0.0698], ["C", 0.5, 0.6667, 0.0698], ["C", 0.5, 0.1667, 0.0698], ["C", 0.6667, 0.5, 0.0698], ["C", 0.8333, 0.8333, 0.0698], ["C", 0.6667, 1.0, 0.0698], ["C", 0.8333, 0.3333, 0.0698], ["C", 0.0, 0.6667, 0.0698], ["C", 0.0, 0.1667, 0.0698], ["Si", 0.1667, 0.5, 0.1119], ["Si", 0.3333, 0.8333, 0.1119], ["Si", 0.1667, 1.0, 0.1119], ["Si", 0.3333, 0.3333, 0.1119], ["Si", 0.5, 0.6667, 0.1119], ["Si", 0.5, 0.1667, 0.1119], ["Si", 0.6667, 0.5, 0.1119], ["Si", 0.8333, 0.8333, 0.1119], ["Si", 0.6667, 1.0, 0.1119], ["Si", 0.8333, 0.3333, 0.1119], ["Si", 0.0, 0.6667, 0.1119], ["Si", 0.0, 0.1667, 0.1119], ["C", 0.1667, 0.6667, 0.1259], ["C", 0.3333, 0.0, 0.1259], ["C", 0.1667, 0.1667, 0.1259], ["C", 0.3333, 0.5, 0.1259], ["C", 0.5, 0.8333, 0.1259], ["C", 0.5, 0.3333, 0.1259], ["C", 0.6667, 0.6667, 0.1259], ["C", 0.8333, 0.0, 0.1259], ["C", 0.6667, 0.1667, 0.1259], ["C", 0.8333, 0.5, 0.1259], ["C", 0.0, 0.8333, 0.1259], ["C", 0.0, 0.3333, 0.1259], ["Si", 0.1667, 0.6667, 0.1678], ["Si", 0.3333, 0.0, 0.1678], ["Si", 0.1667, 0.1667, 0.1678], ["Si", 0.3333, 0.5, 0.1678], ["Si", 0.5, 0.8333, 0.1678], ["Si", 0.5, 0.3333, 0.1678], ["Si", 0.6667, 0.6667, 0.1678], ["Si", 0.8333, 0.0, 0.1678], ["Si", 0.6667, 0.1667, 0.1678], ["Si", 0.8333, 0.5, 0.1678], ["Si", 0.0, 0.8333, 0.1678], ["Si", 0.0, 0.3333, 0.1678], ["C", 1.0, 0.5, 0.1817], ["C", 0.1667, 0.8333, 0.1817], ["C", 0.0, 0.0, 0.1817], ["C", 0.1667, 0.3333, 0.1817], ["C", 0.3333, 0.6667, 0.1817], ["C", 0.3333, 0.1667, 0.1817], ["C", 0.5, 0.5, 0.1817], ["C", 0.6667, 0.8333, 0.1817], ["C", 0.5, 1.0, 0.1817], ["C", 0.6667, 0.3333, 0.1817], ["C", 0.8333, 0.6667, 0.1817], ["C", 0.8333, 0.1667, 0.1817], ["Si", 1.0, 0.5, 0.2237], ["Si", 0.1667, 0.8333, 0.2237], ["Si", 0.0, 0.0, 0.2237], ["Si", 0.1667, 0.3333, 0.2237], ["Si", 0.3333, 0.6667, 0.2237], ["Si", 0.3333, 0.1667, 0.2237], ["Si", 0.5, 0.5, 0.2237], ["Si", 0.6667, 0.8333, 0.2237], ["Si", 0.5, 1.0, 0.2237], ["Si", 0.6667, 0.3333, 0.2237], ["Si", 0.8333, 0.6667, 0.2237], ["Si", 0.8333, 0.1667, 0.2237], ["C", 0.1667, 0.6667, 0.2377], ["C", 0.3333, 0.0, 0.2377], ["C", 0.1667, 0.1667, 0.2377], ["C", 0.3333, 0.5, 0.2377], ["C", 0.5, 0.8333, 0.2377], ["C", 0.5, 0.3333, 0.2377], ["C", 0.6667, 0.6667, 0.2377], ["C", 0.8333, 0.0, 0.2377], ["C", 0.6667, 0.1667, 0.2377], ["C", 0.8333, 0.5, 0.2377], ["C", 0.0, 0.8333, 0.2377], ["C", 0.0, 0.3333, 0.2377], ["H", 0.1667, 0.6667, 0.2615], ["H", 0.3333, 0.0, 0.2615], ["H", 0.1667, 0.1667, 0.2615], ["H", 0.3333, 0.5, 0.2615], ["H", 0.5, 0.8333, 0.2615], ["H", 0.5, 0.3333, 0.2615], ["H", 0.6667, 0.6667, 0.2615], ["H", 0.8333, 0.0, 0.2615], ["H", 0.6667, 0.1667, 0.2615], ["H", 0.8333, 0.5, 0.2615], ["H", 0.0, 0.8333, 0.2615], ["H", 0.0, 0.3333, 0.2615], ["O", 0.1677, 0.3378, 0.6435], ["O", 0.5878, 0.6705, 0.6904], ["O", 0.9506, 0.0294, 0.7475], ["O", 0.4924, 0.181, 0.7481], ["N", 0.8251, 0.986, 0.861], ["Al", 0.5096, 0.3139, 0.6649], ["O", 0.2094, 0.3386, 0.7432], ["O", 0.6753, 0.8435, 0.6431], ["O", 0.0189, 0.2356, 0.6951], ["O", 0.0421, 0.4536, 0.8991], ["O", 0.425, 0.0877, 0.8901], ["Al", 0.0844, 0.5201, 0.8164], ["N", 0.1729, 0.8509, 0.6496], ["O", 0.2244, 0.8441, 0.8538], ["Al", 0.9143, 0.2139, 0.8198], ["O", 0.6658, 0.7806, 0.8132], ["Ge", 0.2213, 0.1787, 0.8824], ["Al", 0.0411, 0.7439, 0.8353], ["Ge", 0.6011, 0.155, 0.8739], ["N", 0.8184, 0.7967, 0.9126], ["Al", 0.0754, 0.9189, 0.6732], ["O", 0.2907, 0.4784, 0.6935], ["O", 0.8936, 0.7641, 0.8505], ["O", 0.5824, 0.033, 0.8465], ["N", 0.3165, 0.216, 0.847], ["O", 0.0822, 0.2128, 0.8082], ["O", 0.6749, 0.3215, 0.962], ["O", 0.9998, 0.4652, 0.6479], ["Al", 0.3405, 0.8174, 0.8279], ["Ge", 0.2482, 0.5244, 0.7282], ["O", 0.8823, 0.5657, 0.9063], ["O", 0.7811, 0.0596, 0.8019], ["Ge", 0.9599, 0.8732, 0.7307], ["Ge", 0.7829, 0.5994, 0.7624], ["O", 0.8033, 0.4458, 0.7459], ["O", 0.8134, 0.6515, 0.9625], ["Ge", 0.2225, 0.3582, 0.7838], ["O", 0.9661, 0.5512, 0.8465], ["O", 0.4561, 0.2204, 0.6987], ["Al", 0.7235, 0.673, 0.8282], ["O", 0.913, 0.7873, 0.6938], ["O", 0.4848, 0.4904, 0.646], ["O", 0.5829, 0.4547, 0.7538], ["Ge", 0.4118, 0.7266, 0.889], ["Ge", 0.7701, 0.4148, 0.8192], ["N", 0.733, 0.1941, 0.9045], ["O", 0.876, 0.2244, 0.748], ["O", 0.135, 0.4645, 0.781], ["O", 0.1552, 0.8123, 0.9627], ["Ge", 0.8509, 0.9303, 0.9411], ["Ge", 0.1407, 0.8222, 0.7777], ["Ge", 0.8642, 0.1377, 0.8859], ["Al", 0.349, 0.0554, 0.7195], ["Al", 0.1929, 0.1239, 0.8144], ["O", 0.3029, 0.9062, 0.7549], ["Ge", 0.5085, 0.3515, 0.8447], ["N", 0.3514, 0.6923, 0.6493], ["O", 0.8292, 0.1718, 0.9643], ["O", 0.4621, 0.8764, 0.798], ["Al", 0.6232, 0.7857, 0.7229], ["O", 0.0914, 0.2393, 0.8763], ["N", 0.3475, 0.5374, 0.8996], ["Al", 0.7423, 0.6399, 0.6799], ["N", 0.3289, 0.6833, 0.9612], ["N", 0.4536, 0.7556, 0.8491], ["O", 0.2966, 0.2272, 0.7835], ["Al", 0.0875, 0.1698, 0.722], ["N", 0.2918, 0.2646, 0.9172], ["O", 0.4945, 0.9952, 0.6444], ["N", 0.8975, 0.3707, 0.8012], ["Al", 0.1533, 0.661, 0.9454], ["Ge", 0.6874, 0.1773, 0.9453], ["Ge", 0.1709, 0.434, 0.8799], ["O", 0.0767, 0.5114, 0.7292], ["O", 0.9233, 0.0878, 0.918], ["Ge", 0.4259, 0.4556, 0.9251], ["O", 0.4802, 0.5028, 0.9622], ["Ge", 0.0109, 0.3128, 0.6618], ["N", 0.1164, 0.9824, 0.8883], ["O", 0.9817, 0.9859, 0.648], ["N", 0.0152, 0.0098, 0.9629], ["Ge", 0.3399, 0.8593, 0.6634], ["O", 0.7509, 0.7374, 0.7412], ["N", 0.2811, 0.7856, 0.911], ["O", 0.6922, 0.8537, 0.9633], ["O", 0.3488, 0.191, 0.6449], ["O", 0.0156, 0.5104, 0.9632], ["N", 0.8469, 0.1589, 0.6465], ["Ge", 0.4092, 0.5725, 0.8333], ["O", 0.6279, 0.9296, 0.7482], ["Ge", 0.9109, 0.8911, 0.8791], ["N", 0.983, 0.7512, 0.755], ["Ge", 0.8077, 0.9903, 0.6637], ["O", 0.6581, 0.4626, 0.6924], ["Al", 0.8021, 0.0532, 0.7628], ["O", 0.8841, 0.2662, 0.8561], ["N", 0.5231, 0.0184, 0.9604], ["Ge", 0.9443, 0.4019, 0.7579], ["Ge", 0.1782, 0.1723, 0.9496], ["O", 0.3901, 0.5032, 0.7961], ["N", 0.6776, 0.3471, 0.8586], ["O", 0.5544, 0.8493, 0.912], ["O", 0.7644, 0.9426, 0.7001], ["Al", 0.6611, 0.9238, 0.8311], ["Al", 0.4796, 0.2928, 0.7747], ["O", 0.8115, 0.6596, 0.6448], ["Ge", 0.2546, 0.9217, 0.8902], ["N", 0.1433, 0.0244, 0.7116], ["Al", 0.6026, 0.3468, 0.7236], ["N", 0.4134, 0.6895, 0.7378], ["O", 0.1233, 0.9385, 0.8068], ["Ge", 0.4387, 0.8421, 0.76], ["O", 0.5645, 0.3054, 0.8086], ["N", 0.7998, 0.5885, 0.8035], ["O", 0.3197, 0.1566, 0.966], ["N", 0.1568, 0.7128, 0.8061], ["N", 0.5501, 0.535, 0.8467], ["O", 0.3651, 0.9167, 0.7], ["Al", 0.8876, 0.4435, 0.8811], ["O", 0.6502, 0.3252, 0.6438], ["Ge", 0.4409, 0.8483, 0.9419], ["Ge", 0.425, 0.5935, 0.6686], ["Ge", 0.772, 0.6149, 0.9245], ["O", 0.5956, 0.49, 0.9119], ["O", 0.1713, 0.3221, 0.9648], ["N", 0.2098, 0.4945, 0.8417]]}, "definitions": "The barrier for holes is the channel's valence edge less the insulator's, and that for electrons is the insulator's conduction edge less the channel's. By our own rule, the glass's valence edge passes over one filled level for every 20 anions, which in oxides usually puts it 0.2 to 0.7 eV under the highest, and with nitrogen can put it further. Its conduction edge passes over up to as many empty levels that are spread over fewer than ten atoms.", "run_times": ["r²SCAN and HSE06 on the channel's crystal (8 atoms): 8 s on 16 vCPUs (Intel Xeon).", "melt, quench and vibrations of the glass with PET-MAD, 6 runs (123 atoms): 1,290 to 2,899 s each on 4 vCPUs (AMD EPYC, Intel Xeon).", "r²SCAN relaxation of the glass in the DFT code, 6 runs (123 atoms): 88 to 394 s each on 16 vCPUs (AMD EPYC, Intel Xeon).", "levels of the glass in the DFT code, once with HSE06 and twice with dielectric-dependent PBE0, 6 runs (123 atoms): 463 to 954 s each on 16 vCPUs (AMD EPYC, Intel Xeon).", "melt and quench of the insulator on the channel with PET-MAD, 10 runs (294 atoms): 777 to 1,402 s each on 16 vCPUs (AMD EPYC, Intel Xeon).", "r²SCAN relaxation of the stack in the DFT code, 10 runs (390 atoms): 213 to 458 s each on 16 vCPUs (AMD EPYC, Intel Xeon)."]}